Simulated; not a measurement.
{"formula": "KIn(TeO3)2", "space_group": "Pnma", "property": "orbital make-up of the electronic states", "method": {"name": "r²SCAN, with Löwdin's projections of the states", "program": "our DFT code", "known_error": "In our tests on 61 crystals, our DFT code and VASP agreed within 0.05 eV on a centre and 1 point on a share nine times in ten, but another choice of orbitals often changes a share by 10 to 60% of itself, and typically moves a centre by 0.1 eV, or by 0.3 for an early metal's d and 0.7 for a metal's p."}, "notes": ["Our DFT code projects the states on free atoms' orbitals, made orthogonal by Löwdin's method, and our own script averages over energy, so counts and shares are approximate.", "A shell's centre is the mean energy of the middle 80% of its filled states, over all its element's atoms, and its marks are the means around their 10% and 90% points. Its count includes its share of the bonds, so a formally empty shell has one too.", "What a shell has below the lowest energy that is counted, as in the 2s bands of N, O and F, is left out, so its count can be short.", "Energies are from the valence-band top, and states are counted down to −12 eV, or −17 for K 3p, In 5s and Te 5s. A shell may have gaps between its marks, so its centre is a mean and needn't be a level. Weight in a distant band can pull a mark far out, and the centre too.", "The shares of the highest filled and the lowest empty state are means over any states that are degenerate with them. Those within 0.3 eV can differ, since a flatter band nearby can outweigh that state.", "The rest of the states lies in shells that aren't named, such as most elements' outer s, or in no orbital, as between the atoms. Most metals' empty p shells aren't projected on, so their neighbours' counts and shares take in part of that weight.", "These states are calculated without spin–orbit coupling, which would split In 5p and Te 5p.", "The remaining notes are on the crystal's structure and ground state.", "The gap in r²SCAN is typically 20 to 30% too narrow, by our tests."], "structure": {"cell": {"a": 13.387, "b": 5.852, "c": 8.313}, "sites": [["K", "4c", 0.129, 0.25, 0.0024], ["In", "4c", 0.4064, 0.25, 0.7891], ["Te", "4c", 0.1978, 0.25, 0.5122], ["Te", "4c", 0.4255, 0.25, 0.2137], ["O", "4c", 0.3363, 0.25, 0.5531], ["O", "4c", 0.4878, 0.25, 0.012], ["O", "8d", 0.0051, 0.5078, 0.8064], ["O", "8d", 0.2023, 0.005, 0.3676]], "relaxed_in": "r²SCAN", "starting_structure": "a measured one from the Crystallography Open Database"}, "values": {"filled_shells": {"K 3p": {"electrons_per_atom": 6.0, "centre_eV": -11.32, "lower_mark_eV": -11.4, "upper_mark_eV": -11.3}, "In 5s": {"electrons_per_atom": 0.5, "centre_eV": -5.41, "lower_mark_eV": -8.1, "upper_mark_eV": -2.8}, "In 5p": {"electrons_per_atom": 0.8, "centre_eV": -3.77, "lower_mark_eV": -6.5, "upper_mark_eV": -1.7}, "Te 5s": {"electrons_per_atom": 1.3, "centre_eV": -8.12, "lower_mark_eV": -9.9, "upper_mark_eV": -1.1}, "Te 5p": {"electrons_per_atom": 2.0, "centre_eV": -4.0, "lower_mark_eV": -5.8, "upper_mark_eV": -1.2}, "O 2p": {"electrons_per_atom": 5.0, "centre_eV": -2.29, "lower_mark_eV": -5.4, "upper_mark_eV": -0.7}}, "shares_within_0.3_eV_of_the_valence_band_top_percent": {"O 2p": 72, "Te 5p": 12, "Te 5s": 12, "the rest": 4}, "shares_within_0.3_eV_of_the_conduction_band_bottom_percent": {"Te 5p": 50, "O 2p": 27, "In 5s": 4, "In 5p": 1, "Te 5s": 1, "the rest": 17}, "shares_of_the_highest_filled_state_percent": {"O 2p": 70, "Te 5p": 13, "Te 5s": 12, "In 5s": 1, "the rest": 3}, "shares_of_the_lowest_empty_state_percent": {"Te 5p": 55, "O 2p": 30, "the rest": 15}}, "ground_state": {"method": "r²SCAN", "program": "our DFT code", "energy_above_hull_meV_per_atom": 0, "magnetic_order": "none"}, "notes_on_the_results": {"notes": ["The highest energy at which K 3p holds most of the states is −11.25 eV, and the next band begins 1.40 eV above that."]}, "run_times": {"this_property": ["Our DFT code, r²SCAN single point with density of states (40 atoms, 45 k-points, 350-point k-mesh for the density of states): 1.8 min on 16 vCPUs (AMD EPYC)."]}}